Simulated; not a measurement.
{"formula": "Cs9Tl4O3", "space_group": "I23", "property": "surface energy and work function", "of": {"face": "(2 1 1)", "terminations": ["Tl, with 2 Cs at 0.98 Å beneath it as cut", "Cs, with Cs at 0.55 Å and 2 Cs at 1.18 Å beneath it as cut"]}, "method": {"name": "r²SCAN on a slab", "program": "dft", "known_error": "In our r²SCAN tests on four faces of Fe and Ni, work functions were 0.25 to 1.0 eV too low, and Fe's mean surface energy matched measurement; other magnets' are untested."}, "notes": ["The slab was started in the crystal's magnetic order, and no other was tried at the face.", "The surface stress is rough: in our test on one face of a metal, it went from 0.8 to 1.9 N/m with the mesh and the thickness.", "The cut isn't flat, but goes round some atoms.", "The cut breaks 3.6 Cs–O (2.85 to 2.98 Å) and 1.8 Cs–Tl (4.04 Å) bonds per nm², for the two new faces together.", "The slab's two sides differ, so its energy and stress are their means, and any pair of numbers is in the order of the terminations.", "The slab is bare and stoichiometric. A learned potential (PET-OMat) chose its cut and starting positions, from which r²SCAN relaxed it, with its middle held. A reconstruction may have been missed, and no other thickness was tried.", "The values leave out spin–orbit coupling.", "The remaining notes are on the crystal's structure and ground state.", "The ground state's band edges weren't searched for again with spin–orbit coupling, so its gap with that may be too wide. The ground state's two gaps alone don't show whether spin–orbit coupling has inverted the bands.", "r²SCAN can give a metal moments that are too large, or that the real one lacks, and can choose the wrong order."], "caution": "Some of these results are doubtful; see the notes after them.", "values": {"mean_surface_energy_J_per_m2": 0.19, "work_function_eV": [1.69, 1.66], "mean_tensile_surface_stress_averaged_over_directions_N_per_m": 0.2, "outer_atoms_move_out_from_slab_middle_A": [{"Tl": -1.3}, {"Cs": -0.07}]}, "structure": {"cell": {"a": 13.523}, "sites": [["Cs", "12d", 0.365, 0, 0], ["Cs", "24f", 0.0465, 0.2849, 0.3302], ["Tl", "8c", 0.0876, 0.0876, 0.0876], ["Tl", "8c", 0.3644, 0.3644, 0.3644], ["O", "12e", 0.1683, 0.5, 0]], "relaxed_in": "r²SCAN", "starting_structure": "a measured one from the Crystallography Open Database", "slab": {"atoms": 64, "thickness_A": 11.0, "surface_cell": {"a": 11.71, "b": 19.12, "gamma": 90.0}}}, "ground_state": {"method": "r²SCAN", "program": "dft", "energy_above_hull_meV_per_atom": 12, "magnetic_order": "ferromagnetic", "kind_of_order_is_decided_in_this_method": false}, "notes_on_the_results": {"notes": ["Relaxing forms new Cs–O bonds of 2.99 Å in place of severed ones.", "It moves Tl atoms by up to 2.9 Å, so the values are of a face that has rearranged, and may no longer end as it was cut.", "The atoms of so soft a crystal can stay where the learned potential left them, with forces under the limit, so the outer atoms' moves are unsure.", "Another cut of this face gives 0.21 J/m², as the mean of its two sides.", "The remaining notes are on the crystal's structure and ground state.", "The ground state's Fermi level lies about 0.5 eV below a gap of about 0.3 eV, with 4 holes between them for every 32 atoms.", "The moments vanish in a run with spin–orbit coupling, so the magnetic order that is given may exist only without it."]}, "run_times": {"this_property": ["The learned potential PET-OMat, first guess at the structure, which DFT may not use (32 atoms): 14 s on 4 vCPUs (AMD EPYC).", "The learned potential PET-OMat, screening and relaxations of candidate slabs, 4 runs: from 83 s (at most 96 atoms, 1 face) to 5.4 min (at most 96 atoms, 7 faces) on 16 vCPUs, summing to 13 min.", "r²SCAN relaxation in a fixed cell, 4 runs (64 atoms, spin-polarised, cell with vacuum): from 3.0 min (9 k-points, 6 steps) to 26 min (8 k-points, 13 steps) on 16 vCPUs, summing to 61 min.", "r²SCAN relaxation in a fixed cell, 2 runs (64 atoms, 16 k-points, spin-polarised, cell with vacuum): 12 min (9 steps) and 16 min (6 steps) on 32 vCPUs (Intel Xeon).", "r²SCAN single point, 9 runs (spin-polarised): from 3.0 min (32 atoms, 160 k-points) to 26 min (64 atoms, 25 k-points, cell with vacuum) on 16 vCPUs, summing to 83 min.", "r²SCAN single point with band energies (64 atoms, 15 k-points, bands at 10 k-points, spin-polarised, cell with vacuum): 42 min on 16 vCPUs (Intel Xeon).", "Together these used 68 vCPU-hours.", "These runs were for 6 cuts of its faces together."]}}